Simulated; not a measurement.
{"formula": "Ta2VMn", "space_group": "P4/mmm", "property": "a calculation that gave no result", "of": {"calculation": "the spins' linear response", "settings": {"transition": "Néel", "functional": "r2SCAN"}}, "method": {"name": "the spins' linear response, for the crystal as relaxed in r²SCAN", "program": "dft"}, "notes": ["The remaining notes are on the crystal's structure and ground state.", "r²SCAN can give a metal moments that are too large, or that the real one lacks, and can choose the wrong order."], "structure": {"cell": {"a": 3.077, "c": 6.344}, "sites": [["Ta", "2g", 0, 0, 0.262], ["V", "1c", 0.5, 0.5, 0], ["Mn", "1d", 0.5, 0.5, 0.5]], "relaxed_in": "r²SCAN", "starting_structure": "a calculated one from the Alexandria database"}, "ground_state": {"method": "r²SCAN", "program": "dft", "energy_above_hull_meV_per_atom": 82, "magnetic_order": "antiferromagnetic"}, "notes_on_the_results": {"notes": ["The calculation in r²SCAN gave no ordering temperature. In this calculation the moments die, so there is nothing to couple."]}, "run_times": {"this_calculation": ["r²SCAN single point (8 atoms, 108 k-points, spin-polarised, light settings): 12 s on 4 vCPUs (Intel Xeon)."]}}